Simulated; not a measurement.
{"formula": "Cs4Zn3F10", "space_group": "Cmce", "property": "surface energy and band edges", "of": {"face": "(0 0 1)", "termination": "half a plane of F, with Zn at 1.30 Å beneath it as cut"}, "method": {"name": "r²SCAN on a slab, with HSE06 for the band edges that are marked so", "program": "dft", "known_error": "In our tests on ten faces, ionisation energies were on average 0.4 eV off in HSE06 and 0.8 in r²SCAN, and up to 1.1 and 1.7 too low (MgO), and seven faces' affinities 0.3 and 0.4 eV off on average, and up to 0.9 and 1.2; the surface energy is untested."}, "notes": ["The band edges are the crystal's own, and leave out the face's states in the gap.", "The cut leaves half of one plane on each side, and a face that ends in a whole plane can have very different values.", "The cut breaks 17.8 Cs–F (3.00 to 3.35 Å) and 4.4 Zn–F (2.03 Å) bonds per nm², for the two new faces together.", "The slab is bare and stoichiometric. A learned potential (PET-OMat) chose its cut and starting positions, from which r²SCAN relaxed it, with its middle held. A reconstruction may have been missed.", "The remaining notes are on the crystal's structure and ground state.", "The gap of a halide in r²SCAN is typically 25 to 35% too narrow, by our tests."], "structure": {"cell": {"a": 6.199, "b": 14.524, "c": 13.796}, "sites": [["Cs", "8f", 0, 0.0446, 0.3612], ["Cs", "8f", 0, 0.2442, 0.1091], ["Zn", "4a", 0, 0, 0], ["Zn", "8f", 0, 0.1208, 0.8444], ["F", "8e", 0.25, 0.3873, 0.25], ["F", "8f", 0, 0.0247, 0.145], ["F", "8f", 0, 0.2467, 0.352], ["F", "16g", 0.2143, 0.0995, 0.9626]], "relaxed_in": "r²SCAN", "starting_structure": "a measured one from the Crystallography Open Database", "slab": {"atoms": 68, "thickness_A": 27.6, "surface_cell": {"a": 6.2, "b": 7.9, "gamma": 66.9}}}, "values": {"surface_energy_J_per_m2": 0.35, "ionisation_energy_eV": 7.35, "electron_affinity_eV": 1.75, "ionisation_energy_hse06_eV": 8.62, "electron_affinity_hse06_eV": 1.45, "gap_at_face_eV": 5.39, "filled_surface_states_above_valence_top_eV": 0.21, "tensile_surface_stress_averaged_over_directions_N_per_m": 0.0, "outer_atoms_move_out_from_slab_middle_A": {"F": -0.28}}, "ground_state": {"method": "r²SCAN", "program": "dft", "energy_above_hull_meV_per_atom": 0, "magnetic_order": "none"}, "run_times": {"this_property": ["The learned potential PET-OMat, first guess at the structure, which DFT may not use (34 atoms): 9 s on 4 vCPUs (AMD EPYC).", "The learned potential PET-OMat, screening and relaxations of candidate slabs, 4 runs: from 83 s (at most 128 atoms, 1 face) to 7.7 min (at most 200 atoms, 3 faces) on 16 vCPUs, summing to 17 min.", "r²SCAN relaxation in a fixed cell, 6 runs (cell with vacuum): from 15 s (34 atoms, 9 k-points, 5 steps) to 96 s (102 atoms, 6 k-points, 5 steps) on 16 vCPUs, summing to 4.9 min.", "r²SCAN single point, 7 runs (cell with vacuum): from 12 s (34 atoms, 12 k-points) to 68 s (68 atoms, 12 k-points) on 16 vCPUs, summing to 5.0 min.", "r²SCAN single point, 5 runs: from 31 s (34 atoms, 4 k-points, cell with vacuum) to 54 s (68 atoms, 2 k-points, cell with vacuum) on 4 vCPUs (Intel Xeon), summing to 3.5 min.", "r²SCAN single point with band energies, 3 runs (cell with vacuum): from 90 s (102 atoms, 8 k-points, bands at 14 k-points) to 2.0 min (102 atoms, 6 k-points, bands at 17 k-points) on 16 vCPUs, summing to 5.1 min.", "r²SCAN single point with band energies, 2 runs (34 atoms, 12 k-points, bands at 1 k-point): 21 to 22 s each on 4 vCPUs (Intel Xeon).", "HSE06 single point, 4 runs: from 15 s (34 atoms, 12 k-points) to 2.4 min (68 atoms, 2 k-points, cell with vacuum) on 16 vCPUs, summing to 3.8 min.", "Together these used 9.7 vCPU-hours.", "These runs were for 3 cuts of its faces together."]}}